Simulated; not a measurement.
{"formula": "Sc3Rh4Sb", "space_group": "R-3m", "property": "Mössbauer parameters", "of": {"nucleus": "121Sb"}, "method": {"name": "r²SCAN", "program": "dft", "known_error": "In our tests its isomer shifts missed 16 measured ones by 0.5 mm/s on average, and its quadrupole couplings missed 83 measured ones of various elements, three of them Sb's, by 10% in the median."}, "notes": ["The parameters are for atoms at rest. Velocities are for the γ ray of 37.13 keV. The coupling is eQVzz, for the ground level's tabulated quadrupole moment Q of −543 mb (Stone, IAEA, INDC(NDS)-0833, 2021).", "The isomer shift is against InSb, from the density at the nucleus by a straight line that is fitted to the measured shifts of 16 sites. In our tests that line put InSb itself at +0.47 mm/s, and not at zero. How well it ranks similar crystals hasn't been tested.", "Spin–orbit coupling is left out, which can move the gradients at and beside Sb. In our tests it moved some heavy elements' by next to nothing, and Bi's in Bi₂Se₃ by over half."], "values": {"sites": {"Sb": {"isomer_shift_mm_per_s": 2.84, "quadrupole_coupling_mm_per_s": 1.47, "Vzz_1e21_V_per_m2": -3.36, "asymmetry": 0, "Vzz_axis": "along c (towards a neighbouring Rh)"}}}, "structure": {"cell": {"a": 4.524, "c": 22.418}, "sites": [["Sc", "3a", 0, 0, 0], ["Sc", "6c", 0, 0, 0.2485], ["Rh", "6c", 0, 0, 0.1209], ["Rh", "6c", 0, 0, 0.3744], ["Sb", "3b", 0, 0, 0.5]], "relaxed_in": "r²SCAN", "starting_structure": "a calculated one from the Alexandria database"}, "ground_state": {"method": "r²SCAN", "program": "dft", "energy_above_hull_meV_per_atom": 43, "magnetic_order": "none"}, "notes_on_the_results": {"notes": ["By Löwdin's projections, Sb's valence shell holds 1.50 s and 3.60 p electrons, of which the p orbital along the axis of Vzz holds 1.22 electrons, and the two across it 1.19 each on average. These counts move charge from anions to cations, so they compare only between sites with like neighbours, and to about 0.03 electron. In our tests an imbalance of under 0.2 electron followed the gradient poorly. In a few test crystals an s electron was worth about −19 mm/s of shift, and a p electron +1."]}, "run_times": {"this_property": ["r²SCAN single point with electric field gradients (8 atoms, 2,916 k-points): 17 s on 16 vCPUs (AMD EPYC).", "r²SCAN single point with electric field gradients (8 atoms, 1,372 k-points): 22 s on 4 vCPUs (AMD EPYC).", "r²SCAN single point (8 atoms, 864 k-points): 25 s on 4 vCPUs (AMD EPYC).", "Together these used 7.7 vCPU-minutes."]}}